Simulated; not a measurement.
{"defect": "a vacancy of O", "passivant": "2 F", "place": "1.1 Å into the amorphous Al₂O₃ from interface 1, β-Ga₂O₃(-201) under amorphous Al₂O₃", "stack": "amorphous Al₂O₃ on β-Ga₂O₃(-201)", "series": ["the passivants of one O vacancy (at O253, a vacancy of O) in a stack of amorphous Al₂O₃ on β-Ga₂O₃(-201), by the passivant"], "model": "The clean cell has 270 atoms and is 10.6 × 10.6 Å in the plane. It repeats 14 Å of β-Ga₂O₃ and 11 Å of amorphous Al₂O₃, with no vacuum. The periodic stack has 14 Å of β-Ga₂O₃(-201), at its own lattice, and 11 Å of amorphous Al₂O₃, with two abrupt interfaces and no hydrogen. The glass was melted and quenched between the crystal's faces, with springs to keep the crystal whole, on the learned potential NEP89, and then annealed on the learned potential PET-MAD, while a restraint kept the layers from polarising along the normal. This one was chosen from 8 that r²SCAN relaxed, by their energies, gaps, built-in fields and odd coordinations. r²SCAN aged it by keeping whichever of 350 local disturbances lowered it, and relaxed its atoms and its period. It keeps a mean in-plane tension of 4 GPa, the interfaces' own included. It is one model of many possible local structures. The Al₂O₃ has partly ordered, following the crystal, with its O in five planes, so it is no true glass, though its band edges are taken as the glass's.", "method": "Plane-wave PAW DFT in our DFT code, with waves that fade out about a cutoff of 510 eV and end at 561, the one k-point (¼, ¼, ¼) and 0.01 eV of Gaussian smearing. The meta-GGA r²SCAN and the screened hybrid HSE06 each relaxed all the atoms, at a fixed lattice. The learned potential PET-MAD, which knows no charge, relaxed 52 starts of the bare defect and 58 with the passivant, and proposed their forms. Rough neutral single points, and then the relaxed states' orbitals, suggested which charges could be stable with the Fermi level between about 0.0 and 5.8 eV on HSE06's scale below. No charge past ±4 was tried, nor past ±2 in a cell that differs from the clean one only by an O atom or an added H. r²SCAN relaxed the likeliest forms, and any that were built by rule, with the charge +2, +1 or 0 when bare and 0 with the passivant. In each charge that the bare defect or the passivated one held, it also relaxed any new form among the lowest two that another learned potential found from those forms and 32 or more distortions. For the bare and the passivated defect that search had two rounds, whose starts and forms are counted together, repeats included. The second had more and other distortions, and handed up to twice as many forms to r²SCAN. HSE06 relaxed the lowest of them, and further starts. Each charge's lowest state was then solved again with a free spin and a search for lower electronic states. A charge counts only if it stays at the defect, and its periodic images are removed by this study's own solution of Komsa and Pasquarello's model for layered dielectrics. The single points are only of the charges that HSE06 holds. So small a cell can't show a shallow level. A layer's band edges are calculated apart, in the same functional on a k-mesh, and lined up by the potential at its inner atoms. They are the bulk material's, and lack a thin layer's confinement, though a monolayer's are those of the lone sheet. A crystal's have r²SCAN's shift from spin–orbit coupling, which nothing else has, and a glass's lie in the tails of its bands. No energy has vibrations or temperature.", "known_errors": "Against 10 measured activation energies of H₂'s reaction with dangling bonds and of the H's loss, with zero-point terms, HSE06 was 0.35 eV off on average (16% of their size). That missed our marks, but beat predicting no change between like cases. The others' mean misses were: HISS 0.36 eV (17%), r²SCAN 0.39 eV (18%). At the Si and Ge of a channel, its barriers counted from H₂ in the gas were on average 0.33 eV too low (21%), and its energies to free an H atom 0.48 eV too high (18%). Some of the measured barriers count from H₂ dissolved in the oxide, which could move that first error by 0.1 eV (6%) either way. Those are all in Si, SiGe, SiC or SiO₂, and no other material's, passivant's or step's energy was checked. r²SCAN's anharmonic X–H stretches were on average 2.6% from 12 measured ones, some of them on free surfaces. That failed our check, as it did no better between like cases than predicting no change. Against 10 measured levels of dangling bonds at Si and SiC under SiO₂, HSE06 was 0.58 eV off on average (28% of the gap). That failed our check, as it did no better between like cases than predicting no change. On Si its +1/0 levels were on average 0.31 eV too low (28%), and its 0/−1 levels 0.13 eV too high (12%). On SiC those of a C adatom over a second-layer C, which may not be the measured centre, were 2.01 eV too high (62%). Against 46 measured levels of main-group defects in bulk crystals, placed in the middle of such stacks' channels, HSE06 gave a value for 43, and was 0.13 eV off on average (7% of the gap). That missed our marks, but beat predicting no change between like cases. Against 24 measured levels of transition metals placed likewise, HSE06 was 0.18 eV off on average (13% of the gap). That passed our check. Against 9 measured levels in insulators, which are less surely assigned, HSE06 gave a value for 7, and was 0.54 eV off on average (8% of the insulator's calculated gap), mostly too low. That missed our marks, but beat predicting no change between like cases. Against 36 measured valence offsets at insulators, HSE06 was 0.73 eV off on average (36% of their size), mostly too low. That missed our marks, but beat predicting no change between like cases. HSE06's isotropic hyperfine couplings were a median of 22% from 9 measured ones. That missed our marks, but beat predicting no change between like cases. This stack's HSE06 barrier for holes from β-Ga₂O₃ into amorphous Al₂O₃, as a mean over its interfaces, is 0.77 eV (14% of the latter layer's calculated gap) under the median of 3 laboratories' measurements, which span 0.8 eV. A 4×4 k-mesh moved r²SCAN's formation energies of seven defects by up to 0.03 eV (about 1%) in a stack on Si that is 12 Å wide, and a Si vacancy's by 0.18 eV (about 5%) in one of 11 Å. The search for forms had one round unless the method says two, and it can miss a lower one, above all in a glass. After one round, a harder search put some charge over 0.1 eV lower in r²SCAN in 18 of 70 random defects, by 0.55 eV on average (19% of those formation energies) and up to 1.3. After two, a third round did so in 8 of 50 others, by 0.47 eV on average (23% of those formation energies) and up to 1.0. A state with fewer than two unpaired electrons had our DFT code's light search for lower electronic states, and its standard one lowered none of 180 such states. In 139 defects, VASP's r²SCAN levels on the same structures differed by 0.02 eV on average (0.8% of the first layer's HSE06 gap). In 73 cases drawn at random, a wider search from another seed found a passivated form over 0.1 eV lower in r²SCAN for 21, by up to 3.44 eV (74% of its binding energy). In 69 cases, VASP's r²SCAN binding energy on the same structures differed by 0.03 eV on average (0.5%).", "notes": ["The lone interstitial: In HSE06's charge −1 it brings the new bonds Al167–F271, Al186–F271 and Al197–F271. Charge +2 and +1 is lower in part of the gap, with holes in a new bond between two of the stack's anions beside the F.", "In HSE06 the valence band of amorphous Al₂O₃ reaches into the gap of β-Ga₂O₃, to 0.68 eV, so a level or a Fermi level under that lies in that band.", "Bare: No vacancy was annealed. An ionic glass can close up around an ionised one, so charge +2 may reach lower forms, which would raise its levels. In two bulk cells of amorphous IGZO, anneals gained 0.5 to 0.9 eV, though much of that may have been the glass's own ageing.", "Bare: The defect may have further levels in its own layer's wider gap, since a charge whose orbital lies in the bands of β-Ga₂O₃ can't be kept on it here.", "With the passivant: No other charge was run, as no form had an orbital at the defect that could take one in that range. This cell can't show a shallow level.", "With the passivant: The defect may have further levels in its own layer's wider gap, since a charge whose orbital lies in the bands of β-Ga₂O₃ can't be kept on it here."], "conventions": "Edges, levels and orbitals count from each functional's own valence edge of β-Ga₂O₃, where that layer comes nearest to the bare defect, though a lone interstitial inside that layer counts from the edge at its own place. A built-in field makes that edge vary with depth, which moves any energy that changes the charge. A binding energy is what it takes to remove the passivant, and a reaction energy is negative where passivation gives energy off. An energy at an edge or at mid-gap has the Fermi level there in β-Ga₂O₃, and each defect in its lowest held charge. Atoms keep their numbers in the clean stack, added ones follow those, and z runs across the layers. Each near atom is at its periodic image nearest the defect, so a bond may cross the cell's edge. An IAO charge is an atom's charge in our DFT code's intrinsic atomic orbitals.", "band_edges_eV": {"HSE06": {"β-Ga₂O₃": {"valence": 0.0, "conduction": 4.19}, "amorphous Al₂O₃": {"valence": 0.68, "conduction": 6.12}}, "HISS": {"β-Ga₂O₃": {"valence": 0.0, "conduction": 5.35}, "amorphous Al₂O₃": {"valence": 0.74, "conduction": 7.25}}, "TASK": {"β-Ga₂O₃": {"valence": 0.0, "conduction": 4.22}, "amorphous Al₂O₃": {"valence": 0.73, "conduction": 6.85}}, "r²SCAN": {"β-Ga₂O₃": {"valence": 0.0, "conduction": 3.02}, "amorphous Al₂O₃": {"valence": 0.67, "conduction": 5.04}}, "G₀W₀ from HSE06, in the bulk crystal, on HSE06's scale, with no like correction to the defect's levels": {"known_error": "G₀W₀'s edges aren't shown to be better than the hybrids'. It has no vertex terms or vibrations, its gap of Si is 1.41 eV, or 26% over the 1.12 measured at room temperature, and a start from r²SCAN made seven crystals' gaps 6 to 15% narrower.", "β-Ga₂O₃": {"valence": -1.09, "conduction": 4.38}}}, "binding_energy_eV": {"against 2 free F atoms": {"with both in charge 0": {"HSE06": 11.1, "HISS": 11.68, "r²SCAN": 11.71}, "at the valence edge": {"HSE06": 3.96, "HISS": 3.02, "r²SCAN": 6.32}, "at mid-gap": {"HSE06": 8.16, "HISS": 8.38, "r²SCAN": 9.34}, "at the conduction edge": {"HSE06": 11.1, "HISS": 11.68, "r²SCAN": 11.71}}, "against 2 separate atoms of interstitial F, as found at one place 5.2 Å into the amorphous Al₂O₃": {"at the valence edge, with that as the fluoride ion": {"HSE06": 4.81, "r²SCAN": 4.88}, "at mid-gap, with that as the fluoride ion": {"HSE06": 4.81, "r²SCAN": 4.88}, "at the conduction edge, with that as the fluoride ion": {"HSE06": 3.56, "r²SCAN": 4.23}, "at the valence edge, with that in its lowest charge, which in HSE06 is +2": {"HSE06": -6.61}}}, "reaction_energy_at_mid-gap_eV": {"exchanging atoms with F₂ molecules": {"HSE06": -6.6, "HISS": -7.08, "r²SCAN": -7.63}, "from 2 HF, giving off H₂": {"r²SCAN": -1.99}}, "effect on the gap of β-Ga₂O₃": {"bare, it has a deep level in the gap; with the passivant, it is neutral across the gap": ["HSE06", "HISS", "r²SCAN"]}, "lowest_held_charges_as_the_Fermi_level_rises_through_that_gap": {"bare": {"HSE06": ["+2", "0"], "HISS": ["+2", "0"], "TASK": ["+2", "0"], "r²SCAN": ["+2", "0"]}, "passivated": {"HSE06": ["0"], "HISS": ["0"], "r²SCAN": ["0"]}}, "charge_transition_levels_eV": {"bare": {"+2/+1, which are never the lowest together in HSE06": {"HSE06": 3.82, "HISS": 4.53, "TASK": 3.33, "r²SCAN": 2.87}, "+2/0": {"HSE06": 3.57, "HISS": 4.33, "TASK": 3.05, "r²SCAN": 2.7}, "+1/0, which are never the lowest together in HSE06": {"HSE06": 3.32, "HISS": 4.12, "TASK": 2.77, "r²SCAN": 2.52}}, "passivated": "No deep level was found."}, "agreement_of_the_functionals": {"spread_of_the_binding_energy_at_mid-gap": "1.18 eV, or 14% of HSE06's binding energy", "all_give_the_reaction_with_the_elements_one_sign": true, "all_give_one_effect_on_the_gap": true}, "bare_at_mid-gap_in_HSE06": [{"charge": "+2", "net_spin_moment_mu_B": 0, "atoms": [{"atom": "Al161", "bonds_angstrom": {"O221": 1.735, "O125": 1.75, "O256": 1.785, "O136": 2.0}, "bond_angles_degrees": [87.0, 95.9, 105.4, 110.5, 127.8, 131.5], "iao_charge": 1.33, "iao_charge_in_the_clean_stack": 1.34}, {"atom": "Al153", "bonds_angstrom": {"O255": 1.762, "O201": 1.804, "O121": 1.816, "O211": 1.877}, "bond_angles_degrees": [93.5, 102.1, 102.7, 108.8, 111.3, 136.4], "iao_charge": 1.34, "iao_charge_in_the_clean_stack": 1.34}, {"atom": "Al181", "bonds_angstrom": {"O210": 1.821, "O240": 1.826, "O250": 1.839, "O211": 1.86}, "bond_angles_degrees": [85.6, 89.3, 100.3, 104.8, 125.4, 139.7], "iao_charge": 1.35, "iao_charge_in_the_clean_stack": 1.28}, {"atom": "Al152", "bonds_angstrom": {"O255": 1.813, "O261": 1.813, "O266": 1.827, "O217": 1.906, "O233": 2.037}, "iao_charge": 1.31, "iao_charge_in_the_clean_stack": 1.26}, {"atom": "O211", "bonds_angstrom": {"Al181": 1.86, "Al153": 1.877, "Al162": 2.033}, "bond_angles_degrees": [108.6, 120.3, 131.0], "iao_charge": -0.86, "iao_charge_in_the_clean_stack": -0.87}], "distances_across_the_defect_angstrom": {"Al153–Al181": 3.4, "Al161–Al153": 3.91, "Al161–Al181": 4.2}, "new_bonds_angstrom": {"O136–Al161": 2.0, "Al153–O211": 1.88}, "broken_bonds_angstrom": {"Al152–O211": 2.93}, "largest_move_of_a_host_atom_angstrom": {"within 5 Å": 1.31, "beyond": 0.15}, "included_correction_for_periodic_images_eV": 0.32}], "passivated_in_HSE06": [{"charge": "0", "net_spin_moment_mu_B": 0, "atoms": [{"atom": "F271", "bonds_angstrom": {"Al161": 1.779, "Al181": 1.791}, "bond_angles_degrees": [151.6], "iao_charge": -0.49}, {"atom": "F272", "bonds_angstrom": {"Al153": 1.768, "Al161": 1.92, "Al165": 1.951}, "bond_angles_degrees": [98.2, 103.9, 154.9], "iao_charge": -0.46}, {"atom": "Al161", "bonds_angstrom": {"F271": 1.779, "O256": 1.783, "O221": 1.798, "O125": 1.832, "F272": 1.92}, "iao_charge": 1.38, "iao_charge_in_the_clean_stack": 1.34}, {"atom": "Al153", "bonds_angstrom": {"O121": 1.767, "F272": 1.768, "O255": 1.77, "O201": 1.772}, "bond_angles_degrees": [79.2, 90.2, 104.5, 110.0, 130.1, 142.2], "iao_charge": 1.39, "iao_charge_in_the_clean_stack": 1.34}, {"atom": "Al181", "bonds_angstrom": {"F271": 1.791, "O210": 1.85, "O250": 1.902, "O211": 1.916, "O240": 1.918, "O233": 2.162}, "iao_charge": 1.32, "iao_charge_in_the_clean_stack": 1.28}], "distances_across_the_defect_angstrom": {"Al161–Al181": 3.46, "Al161–Al153": 3.6, "Al153–Al181": 4.2}, "new_bonds_angstrom": {"Al153–F272": 1.77, "Al161–F271": 1.78, "Al161–F272": 1.92, "Al165–F272": 1.95, "Al181–F271": 1.79}, "largest_move_of_a_host_atom_angstrom": {"within 5 Å": 0.72, "beyond": 0.1}, "included_correction_for_periodic_images_eV": 0.0, "near_atoms_angstrom": {"F271": [0.87, -0.29, 0.23], "F272": [-1.02, 0.6, -0.41], "Al161": [0.73, 1.4, -0.33], "Al153": [-2.16, -0.73, -0.64], "Al181": [1.41, -1.51, 1.42], "O125": [0.73, 1.25, -2.15], "O221": [-0.32, 2.63, 0.47], "O211": [-0.38, -1.81, 2.03], "Al165": [-1.93, 1.78, 0.85], "O144": [1.28, -1.59, -2.05], "O231": [-1.41, 1.03, 2.36], "O121": [-1.57, -0.95, -2.29], "O256": [2.36, 1.84, 0.25], "O201": [-3.13, 0.37, 0.36], "O255": [-2.18, -2.36, 0.04], "O250": [2.18, -0.06, 2.37], "O233": [0.71, -3.22, 0.29], "O240": [3.0, -1.41, 0.36], "Ga60": [2.99, -1.2, -1.45], "O131": [-2.14, 1.89, -2.32], "Al191": [3.52, 1.0, 1.6], "O210": [2.3, -2.88, 2.28]}}], "run_times": ["r²SCAN relaxation in our DFT code, 47 runs (269 to 271 atoms): 55 to 954 s each on 16 vCPUs (AMD EPYC, AMD EPYC 9755, AMD EPYC 9R45, Intel Xeon, Intel Xeon 6975P-C, Intel Xeon Platinum 8488C).", "search of the defect's forms with the learned potential PET-MAD, 6 runs (269 to 271 atoms): 218 to 520 s each on 16 vCPUs (AMD EPYC, Intel Xeon).", "r²SCAN single point with a search for lower states in our DFT code, 7 runs (269 to 271 atoms): 108 to 770 s each on 16 vCPUs (AMD EPYC, Intel Xeon).", "r²SCAN rough single points on the proposed forms in our DFT code, 18 runs (269 to 271 atoms): 46 to 938 s each on 16 vCPUs (AMD EPYC, Intel Xeon, Intel Xeon 6975P-C, Intel Xeon Platinum 8375C).", "relaxations with a learned potential, and not DFT, 12 runs (269 to 271 atoms): 6 to 22 s each on one shared H100.", "HSE06 relaxation in our DFT code, 11 runs (269 to 271 atoms): 278 to 3,979 s each on 16 vCPUs (AMD EPYC, Intel Xeon, Intel Xeon 6975P-C).", "HSE06 single point with a search for lower states in our DFT code, 8 runs (269 to 271 atoms): 558 to 1,816 s each on 32 vCPUs (AMD EPYC, AMD EPYC 9755, Intel Xeon).", "HISS single point with a search for lower states in our DFT code, 5 runs (269 to 271 atoms): 734 to 2,542 s each on 32 vCPUs (AMD EPYC, AMD EPYC 9755, Intel Xeon).", "TASK single point with a search for lower states in our DFT code, 4 runs (269 to 270 atoms): 107 to 372 s each on 16 vCPUs (AMD EPYC, AMD EPYC 9755).", "HSE06 single point with a search for lower states in our DFT code (271 atoms): 37 s on one H100."]}